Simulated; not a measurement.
{"formula": "Ni2PdSb6", "space_group": "P-31m", "property": "relaxed structure and formation energy", "method": {"name": "r²SCAN", "program": "dft", "known_error": "On compounds other than oxides and halides in our tests, it missed measured formation enthalpies by 0.06 eV per atom and volumes by 1.6% on average."}, "notes": ["A learned potential took the relaxation's first steps, and DFT finished it. No distortion of lower symmetry was looked for, except any that an order of spins or orbitals brings, so the crystal may be unstable against one.", "The values with spin–orbit coupling rest on a further run, with no atom moved. All the others leave it out.", "The hull is built from a list of measured and predicted phases of these elements, in the same method. Most of those were relaxed by a learned potential and then loosely by DFT, which in a few left the potential's cell as it was.", "In our tests the cohesive energies of 22 transition metals missed by 0.4 eV per atom on average, and a compound carries its elements' errors in proportion.", "The states at the Fermi level are averaged over about 0.1 eV.", "Our list of phases has no other structure of this formula, so none was compared."], "values": {"formation_energy_eV_per_atom": -0.224, "energy_above_hull_meV_per_atom": 20, "cohesive_energy_eV_per_atom": 3.41, "band_gap_eV": 0.0, "states_at_fermi_level_per_eV_per_atom": 0.36, "unenhanced_sommerfeld_coefficient_mJ_per_K2_per_mol_of_atoms": 0.84, "density_g_per_cm3": 7.96, "volume_Å3_per_atom": 22.11, "magnetic_order": "none", "formation_energy_with_spin_orbit_eV_per_atom": -0.22, "band_gap_with_spin_orbit_eV": 0.0, "states_at_fermi_level_with_spin_orbit_per_eV_per_atom": 0.35, "dimensions_of_bonding": 3, "is_polar": false, "nearest_neighbours_Å": {"Ni–Sb": 2.53, "Pd–Sb": 2.71}, "neighbours": {"Ni": "6 Sb at 2.53 Å [octahedron, angles 80 to 94°]", "Pd": "6 Sb at 2.71 Å [octahedron, angles 78 to 102°]", "Sb": "2 Ni at 2.53 Å, 1 Pd at 2.71 Å and 1 Sb at 3.03 Å"}, "shortest_distances_of_other_pairs_Å": {"Ni–Ni": 3.87}, "lowest_mixture_of_other_formulas": [{"formula": "NiSb2", "space_group": "Pnnm", "share_of_atoms": 0.667, "formation_energy_eV_per_atom": -0.193, "structure_is_from": "the Materials Project"}, {"formula": "PdSb2", "space_group": "Pa-3", "share_of_atoms": 0.333, "formation_energy_eV_per_atom": -0.344, "structure_is_from": "the Materials Project"}], "energy_above_that_mixture_meV_per_atom": 20}, "structure": {"cell": {"a": 6.706, "c": 5.111}, "sites": [["Ni", "2c", "1/3", "2/3", 0], ["Pd", "1b", 0, 0, 0.5], ["Sb", "6k", 0.363, 0, 0.2648]], "relaxed_in": "r²SCAN", "before_relaxation": {"source": "a calculated one from the Alexandria database", "space_group": "P-31m", "cell": {"a": 6.769, "c": 5.13}, "sites": [["Ni", "2c", "1/3", "2/3", 0], ["Pd", "1b", 0, 0, 0.5], ["Sb", "6k", 0.3618, 0, 0.2641]]}}, "notes_on_the_results": {"notes": ["The formation energy is relative to ferromagnetic fcc Ni, fcc Pd (ferromagnetic in r²SCAN, unlike the real metal; the moments lower it by about 10 meV per atom) and rhombohedral Sb.", "The relaxed crystal is itself among the listed phases, one from Alexandria.", "No lower state came from starting with parallel spins."]}, "run_times": {"relaxation_and_ground_state": ["The learned potential PET-OMat, first guess at the structure, which DFT may not use (9 atoms): 7 s on 4 vCPUs (AMD EPYC).", "r²SCAN single point, 5 runs (9 atoms): from 11 s (162 k-points, light settings) to 52 s (162 k-points, spin-polarised, light settings) on 4 vCPUs, summing to 2.4 min.", "r²SCAN relaxation (9 atoms, 252 k-points, 7 steps): 63 s on 16 vCPUs (Intel Xeon).", "r²SCAN single point with band energies (9 atoms, 288 k-points, bands at 157 k-points): 12 s on 16 vCPUs (AMD EPYC).", "r²SCAN single point with density of states (9 atoms, 96 k-points, 768-point k-mesh for the density of states): 15 s on 4 vCPUs (AMD EPYC).", "r²SCAN+SOC single point with density of states (9 atoms, 96 k-points, 768-point k-mesh for the density of states): 2.4 min on 16 vCPUs (Intel Xeon).", "Together these used 70 vCPU-minutes."]}}